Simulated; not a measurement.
{"formula": "CsAgBi2O4", "space_group": "C2/m", "property": "relaxed structure and formation energy", "method": {"name": "r²SCAN+rVV10", "program": "dft"}, "notes": ["The values with spin–orbit coupling rest on a further run, with no atom moved. All the others leave it out. In our tests on four compounds of Pb, formation energies lay 0.12 eV per atom below measured enthalpies on average without the coupling, and 0.03 below with it.", "The hull is built from a list of measured and predicted phases of these elements, in the same method. Most of those were relaxed by a learned potential and then loosely by DFT, which in a few left the potential's cell as it was.", "In our tests the cohesive energies of 22 transition metals missed by 0.4 eV per atom on average, and a compound carries its elements' errors in proportion.", "Without spin–orbit coupling, which lowers free atoms of Tl, Pb, Bi and Po, the cohesive energy is too high.", "A label such as O1 counts that element's sites, in the structure's order.", "The formation energy is relative to bcc Cs, fcc Ag, rhombohedral Bi and O₂ molecules.", "Our list of phases has no other structure of this formula, so none was compared.", "r²SCAN+rVV10 puts Cu's and Ag's filled d levels too high, so such a compound's gap is typically 0.8 to 1.5 eV too narrow, and can close.", "With spin–orbit coupling a gap in r²SCAN+rVV10 is usually too narrow, so it needn't be nearer the real one than the gap without."], "values": {"formation_energy_eV_per_atom": -1.161, "energy_above_hull_meV_per_atom": 62, "cohesive_energy_eV_per_atom": 3.72, "band_gap_eV": 2.2, "gap_is_direct": false, "least_direct_gap_eV": 2.28, "density_g_per_cm3": 7.07, "volume_Å3_per_atom": 21.21, "magnetic_order": "none", "formation_energy_with_spin_orbit_eV_per_atom": -1.06, "band_gap_with_spin_orbit_eV": 2.09, "least_direct_gap_with_spin_orbit_eV": 2.16, "dimensions_of_bonding": 3, "is_polar": false, "nearest_neighbours_Å": {"Ag–O": 2.03, "Bi–O": 2.11, "Cs–O": 2.98}, "neighbours": {"Cs": "6 O (2 at 2.98 and 4 at 3.11 Å)", "Ag": "2 O at 2.03 Å (180° apart)", "Bi": "5 O (1 at 2.11, 2 at 2.31 and 2 at 2.35 Å)", "O1": "3 Bi (1 at 2.11 and 2 at 2.35 Å) and 1 Cs at 2.98 Å", "O2": "1 Ag at 2.03 Å, 2 Bi at 2.31 Å and 2 Cs at 3.11 Å"}, "shortest_distances_of_other_pairs_Å": {"Bi–Bi": 3.51, "Cs–Cs": 3.53, "Ag–Ag": 3.53, "Cs–Ag": 3.67, "Ag–Bi": 3.73, "Cs–Bi": 3.77}, "lowest_mixture_of_other_formulas": [{"formula": "Cs2Bi4O7", "space_group": "C2/c", "share_of_atoms": 0.763, "formation_energy_eV_per_atom": -1.467, "structure_is_from": "the Materials Project"}, {"formula": "Ag25Bi3O18", "space_group": "P-3", "share_of_atoms": 0.117, "formation_energy_eV_per_atom": -0.366, "structure_is_from": "the Materials Project"}, {"formula": "Ag3O", "space_group": "P-31m", "share_of_atoms": 0.082, "formation_energy_eV_per_atom": -0.144, "structure_is_from": "the Materials Project"}, {"formula": "CsBiO3", "space_group": "R-3", "share_of_atoms": 0.038, "formation_energy_eV_per_atom": -1.304, "structure_is_by_analogy": true}], "energy_above_that_mixture_meV_per_atom": 62}, "structure": {"cell": {"a": 15.28, "b": 3.526, "c": 6.43, "beta": 101.59}, "sites": [["Cs", "2a", 0, 0, 0], ["Ag", "2d", 0, 0.5, 0.5], ["Bi", "4i", 0.2073, 0, 0.7654], ["O", "4i", 0.1989, 0, 0.0888], ["O", "4i", 0.3921, 0, 0.2576]], "relaxed_in": "r²SCAN+rVV10", "before_relaxation": {"source": "a calculated one, made by putting other elements into a structure from the Materials Project or the Crystallography Open Database and relaxing it with the learned potential PET-OMat", "space_group": "C2/m", "cell": {"a": 15.67, "b": 3.592, "c": 7.551, "beta": 108.51}, "sites": [["Cs", "2a", 0, 0, 0], ["Ag", "2d", 0, 0.5, 0.5], ["Bi", "4i", 0.1935, 0, 0.7943], ["O", "4i", 0.2035, 0, 0.0833], ["O", "4i", 0.4074, 0, 0.2361]]}}, "notes_on_the_results": {"notes": ["DFT reaches this structure both by itself and after a learned potential has taken the relaxation's first steps. No distortion of lower symmetry was looked for, except any that an order of spins or orbitals brings, so the crystal may be unstable against one.", "Through its 5 O, Bi shares edges with 4 Bi. That count leaves out Cs and Ag.", "No moments survive from a start with parallel spins.", "The band gap is indirect, from the zone-boundary point k = (1, 0, 0) to a point near k = (0.44, 0, 0.33). The least direct gap lies at a point near k = (0.52, 0, 0.26). Here k is in the reciprocal axes of the conventional cell."], "on_the_method": {"known_error": "On compounds with a large volume per atom in our tests, it missed measured formation enthalpies by 0.06 eV per atom and volumes by 1.7% on average. Its competing phases and elements may have used any of our builds. Put on one zero, their energies agreed within 0.13 meV per atom in nine of ten, but about one magnetic run in fifty ended in another state."}}, "run_times": {"relaxation_and_ground_state": ["r²SCAN+rVV10 single point, 3 runs (8 atoms): from 4 s (36 k-points) to 7 s (60 k-points, spin-polarised) on 4 vCPUs (AMD EPYC 9R45), summing to 16 s.", "r²SCAN+rVV10 single point (8 atoms, 240 k-points): 3 s on one H100 GPU.", "r²SCAN+rVV10 relaxation (8 atoms, 60 k-points, 7 steps): 9 s on 16 vCPUs (AMD EPYC).", "r²SCAN+rVV10 relaxation, 2 runs (8 atoms, 36 k-points): 8 s (2 steps) and 19 s (8 steps) on 4 vCPUs (Intel Xeon).", "r²SCAN+rVV10 single point with band energies, 2 runs (8 atoms, 60 k-points): 6 s (bands at 34 k-points) and 19 s (bands at 133 k-points) on 4 vCPUs (Intel Xeon).", "r²SCAN+rVV10+SOC single point with band energies (8 atoms, 36 k-points, bands at 13 k-points): 18 s on 4 vCPUs (Intel Xeon).", "r²SCAN+rVV10+SOC single point with band energies (8 atoms, 36 k-points, with a search for the band edges over many further k-points): 3 s on one H100 GPU.", "Together these used 8.1 vCPU-minutes and 6 s of an H100."]}}